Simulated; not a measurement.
{"formula": "Ca2MgSn", "space_group": "Fm-3m", "property": "Bader charges", "method": {"name": "r²SCAN, with Bader's analysis of the density", "program": "our DFT code", "known_error": "In our tests on over 100 crystals, our DFT code's and VASP's mean charges of an element differed by 0.01 e in the median, and by about 0.3 e at most, in perchlorates, where our DFT code's match a calculation with all the electrons."}, "notes": ["A Bader charge is not an oxidation state: in a salt it's usually smaller, and in an alloy it also counts how the atoms share the space.", "Our own script averages the atoms' charges, and gives any maximum of the density on a bond between two like atoms of a non-metal or metalloid to those atoms.", "Electrons between the atoms, as in an electride, count as an atom's unless the density has a maximum there.", "The values leave out spin–orbit coupling."], "structure": {"cell": {"a": 7.688}, "sites": [["Ca", "8c", 0.25, 0.25, 0.25], ["Mg", "4a", 0, 0, 0], ["Sn", "4b", 0.5, 0.5, 0.5]], "relaxed_in": "r²SCAN", "starting_structure": "a calculated one from the Alexandria database"}, "values": {"mean_charges_e": {"Ca": 1.26, "Mg": -0.24, "Sn": -2.29}, "mean_basin_volumes_Å3": {"Ca": 16.2, "Mg": 28.8, "Sn": 52.5}}, "ground_state": {"method": "r²SCAN", "program": "our DFT code", "energy_above_hull_meV_per_atom": 106, "magnetic_order": "none"}, "run_times": {"this_property": ["Our DFT code, r²SCAN single point with Bader charges (4 atoms, 12×12×12 k-mesh): 7 s on 4 vCPUs (Intel Xeon)."]}}